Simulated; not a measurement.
{"formula": "CdIn4P4S", "space_group": "R3m", "property": "band gap", "method": {"name": "HSE06, without phonons or spin–orbit coupling, but for the values that name the coupling", "program": "dft", "known_error": "In our tests on 150 semiconductors to which it gave 1 to 4 eV, HSE06 missed the measured gap by 0.3 eV on average, and was up to about 1 eV too narrow in ionic ones."}, "structure": {"cell": {"a": 4.156, "c": 51.002}, "sites": [["Cd", "3a", 0, 0, 0], ["In", "3a", 0, 0, 0.1988], ["In", "3a", 0, 0, 0.3988], ["In", "3a", 0, 0, 0.5985], ["In", "3a", 0, 0, 0.7988], ["P", "3a", 0, 0, 0.0491], ["P", "3a", 0, 0, 0.2492], ["P", "3a", 0, 0, 0.4491], ["P", "3a", 0, 0, 0.8491], ["S", "3a", 0, 0, 0.6475]], "relaxed_in": "r²SCAN+rVV10", "starting_structure": "a calculated one, made by putting other elements into a structure from the Materials Project or the Crystallography Open Database and relaxing it with the learned potential PET-OMat"}, "values": {"band_gap_eV": 1.3, "gap_type": "direct", "valence_top_at": "Γ", "conduction_bottom_at": "Γ", "least_direct_gap_eV": 1.3, "band_gap_with_spin_orbit_eV": 1.27}, "ground_state": {"method": "r²SCAN+rVV10", "program": "dft", "energy_above_hull_meV_per_atom": 9, "band_gap_eV": 0.93, "magnetic_order": "none"}, "notes_on_the_results": {"notes": ["The gap with spin–orbit coupling is HSE06's, less the 0.03 eV that the coupling takes from the gap in r²SCAN on this structure."]}, "run_times": {"this_property": ["HSE06 single point (10 atoms, 100 k-points): 33 min on 16 vCPUs (AMD EPYC).", "r²SCAN single point, 2 runs (10 atoms): 5 s (49 k-points) and 9 s (196 k-points) on 4 vCPUs (AMD EPYC).", "r²SCAN single point with band energies, 2 runs (10 atoms, 121 k-points): 9 s (bands at 3 k-points) and 24 s (bands at 72 k-points) on 4 vCPUs (AMD EPYC).", "r²SCAN+SOC single point with band energies (10 atoms, 100 k-points, with a search for the band edges): 1.7 min on 16 vCPUs (Intel Xeon).", "Together these used 9.3 vCPU-hours.", "Of these, the runs added for a study of the band edges with spin–orbit coupling used 31 vCPU-minutes."]}}